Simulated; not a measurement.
{"material": "amorphous B₀.₈Mg₀.₂O₁.₄ on GaN", "family": "amorphous insulators on GaN and silicon carbide", "design": {"channel": "GaN", "host": "B", "guest": "Mg", "share": 0.2, "nitrogen": 0}, "what": "one cell of amorphous B₀.₈Mg₀.₂O₁.₄", "formula": "Mg11B44O77", "method": "Quenched from the melt with the learned potential PET-MAD, which also gave the vibrations, and relaxed with its cell in r²SCAN (our DFT code). The gap with vibrations is from one snapshot, so its difference from the gap at rest is noisy. A gap is at Γ. It passes over one filled level for every 20 anions, and up to as many empty ones that are spread over fewer than ten atoms. The optical permittivity is from r²SCAN in VASP.", "check_against_measurements": {"summary": "Barriers for holes were compared with 18 photoemission values from three groups, mostly of simple oxides on GaN. A change of insulator within one group's values was 0.63 eV off, against 1.03 eV for predicting no change, but among the metal oxides alone it was hardly better than predicting no change. Barriers for electrons failed the same check (1.6 eV off, no better than no change), and oxynitrides, the interface's own dipole and the other properties are unchecked.", "properties": {"barrier for holes": {"bar": "missed, with an error in a change of 0.63 eV, where 0.5 was allowed and predicting no change gives 1.03", "least_change_taken_as_resolved": "0.65 eV"}}, "failed": {"barrier for electrons": "an error in a change of 1.63 eV, against a bar of 0.50 and 1.60 for predicting no change"}}, "known_limit": "Against 12 measured cases on GaN and SiC, ten of this method's conduction edges were within about 0.8 eV, as often high as low. MgO's was about 3 eV too low, and that of an oxide of Al and Ti 1.5 eV too high. So a change in the barrier for electrons between insulators was no better than predicting none.", "caveats": ["By our own rule, a cell is partly crystallised if its cations' strongest Bragg peak is over half a perfect crystal's. Glassy ones have 0.15 to 0.4 of it, and some lie between.", "The hybrid's gaps of these glasses can miss those of real films by about 2 eV either way. Silica's is 9.9 eV against a measured 8.9 (Afanas'ev and Stesmans, 2000), and MgO's barriers on GaN are 2.3 eV for holes and 0.1 for electrons, against a measured 1.2 and 2.8 (Supardan and colleagues, 2019)."], "quench_ps": 14.4, "partly_crystallised": false, "density_g_cm3": 1.779, "optical_permittivity_zz": 2.043, "gap_ev": {"r2scan": 5.468, "hse06": 6.51, "dielectric_dependent_pbe0": 9.599, "dielectric_dependent_pbe0_with_vibrations": 9.38}, "cations": {"B": {"anions_around": 3.0, "median_bond_angstrom": 1.369}, "Mg": {"anions_around": 4.818, "median_bond_angstrom": 2.021}}, "largest_force_left_ev_angstrom": 0.054, "structure_from_learned_potential": {"lattice_angstrom": [[12.33, 0.0, 0.0], [0.0, 12.33, 0.0], [0.0, 0.0, 12.33]], "sites_fractional": [["B", 0.0785, 0.3092, 0.0271], ["B", 0.0853, 0.2779, 0.7574], ["O", 0.2087, 0.4759, 0.2844], ["O", 0.6368, 0.4691, 0.307], ["O", 0.8291, 0.8588, 0.1239], ["O", 0.659, 0.5393, 0.927], ["Mg", 0.1957, 0.9083, 0.6368], ["B", 0.7313, 0.5582, 0.7162], ["B", 0.6949, 0.4349, 0.9234], ["O", 0.3423, 0.5579, 0.3926], ["O", 0.5364, 0.6013, 0.1235], ["B", 0.4439, 0.002, 0.8368], ["O", 0.6381, 0.9494, 0.0887], ["Mg", 0.0183, 0.8252, 0.4993], ["O", 0.1456, 0.0094, 0.8679], ["O", 0.4555, 0.9317, 0.1613], ["B", 0.6191, 0.4875, 0.4134], ["O", 0.0341, 0.8772, 0.6474], ["B", 0.5498, 0.8917, 0.1057], ["O", 0.5593, 0.782, 0.075], ["O", 0.7646, 0.4571, 0.6724], ["O", 0.4698, 0.8948, 0.8338], ["O", 0.636, 0.5913, 0.6746], ["B", 0.6403, 0.9389, 0.3826], ["O", 0.2493, 0.9071, 0.0722], ["O", 0.1936, 0.7247, 0.0802], ["O", 0.992, 0.672, 0.5169], ["Mg", 0.7615, 0.9972, 0.1832], ["B", 0.2483, 0.3713, 0.2599], ["O", 0.1669, 0.2995, 0.2324], ["O", 0.9779, 0.3269, 0.0681], ["Mg", 0.284, 0.4934, 0.5357], ["B", 0.5957, 0.2391, 0.5699], ["O", 0.7897, 0.6088, 0.7949], ["O", 0.0145, 0.8496, 0.1754], ["B", 0.0827, 0.922, 0.8873], ["Mg", 0.7201, 0.8021, 0.0249], ["B", 0.5164, 0.8462, 0.7461], ["B", 0.146, 0.079, 0.776], ["Mg", 0.4309, 0.2191, 0.2224], ["O", 0.8072, 0.4464, 0.9056], ["O", 0.4696, 0.7036, 0.3803], ["B", 0.5893, 0.6912, 0.6617], ["B", 0.5586, 0.8471, 0.5524], ["O", 0.4504, 0.8498, 0.5065], ["B", 0.7659, 0.1455, 0.7477], ["B", 0.3367, 0.4852, 0.9907], ["B", 0.2051, 0.3762, 0.8808], ["O", 0.5554, 0.8991, 0.3178], ["B", 0.0609, 0.597, 0.5214], ["O", 0.2908, 0.6409, 0.2241], ["Mg", 0.6561, 0.158, 0.3306], ["O", 0.3822, 0.7135, 0.0773], ["O", 0.4191, 0.0468, 0.9359], ["B", 0.2789, 0.5582, 0.2955], ["O", 0.1425, 0.2246, 0.0599], ["O", 0.8537, 0.8474, 0.7106], ["O", 0.1329, 0.5258, 0.526], ["O", 0.6348, 0.3451, 0.9217], ["O", 0.7272, 0.8408, 0.8715], ["O", 0.7698, 0.1588, 0.2039], ["B", 0.5027, 0.9797, 0.2589], ["O", 0.1825, 0.8563, 0.4867], ["B", 0.7649, 0.2335, 0.1247], ["B", 0.9193, 0.8, 0.1457], ["Mg", 0.8676, 0.3713, 0.776], ["B", 0.8929, 0.3918, 0.098], ["B", 0.1927, 0.216, 0.1624], ["O", 0.9815, 0.879, 0.363], ["O", 0.6276, 0.3358, 0.6139], ["Mg", 0.617, 0.043, 0.5975], ["B", 0.4882, 0.6942, 0.0907], ["O", 0.1074, 0.8397, 0.9551], ["O", 0.5652, 0.1711, 0.9153], ["O", 0.7162, 0.0011, 0.3382], ["O", 0.009, 0.3434, 0.7281], ["O", 0.1131, 0.3719, 0.9404], ["O", 0.5638, 0.4113, 0.1381], ["B", 0.312, 0.7039, 0.6578], ["O", 0.0839, 0.1725, 0.7872], ["O", 0.8001, 0.2313, 0.7886], ["O", 0.4494, 0.1659, 0.0747], ["Mg", 0.3275, 0.0429, 0.0765], ["B", 0.2988, 0.3132, 0.7038], ["B", 0.8792, 0.6074, 0.077], ["Mg", 0.2998, 0.8154, 0.1948], ["O", 0.9013, 0.5026, 0.1018], ["O", 0.8006, 0.3407, 0.1334], ["O", 0.2999, 0.4216, 0.9051], ["O", 0.7151, 0.202, 0.0286], ["B", 0.2793, 0.6485, 0.1007], ["O", 0.501, 0.0828, 0.2857], ["O", 0.5138, 0.1823, 0.6258], ["B", 0.5942, 0.3866, 0.2432], ["O", 0.6342, 0.9202, 0.4926], ["B", 0.7901, 0.8435, 0.7936], ["O", 0.5327, 0.7365, 0.7473], ["O", 0.4441, 0.4755, 0.0089], ["B", 0.1853, 0.8269, 0.034], ["O", 0.3087, 0.3658, 0.6147], ["O", 0.5223, 0.5305, 0.4479], ["O", 0.2658, 0.1391, 0.1832], ["O", 0.6032, 0.7413, 0.5663], ["B", 0.4474, 0.5992, 0.4048], ["O", 0.645, 0.1784, 0.4949], ["B", 0.7725, 0.5705, 0.9043], ["O", 0.3538, 0.3506, 0.2579], ["B", 0.6938, 0.4196, 0.5879], ["B", 0.5146, 0.4968, 0.0912], ["O", 0.332, 0.8371, 0.357], ["O", 0.6984, 0.465, 0.489], ["B", 0.4408, 0.1671, 0.7098], ["O", 0.1998, 0.0525, 0.6879], ["O", 0.1993, 0.329, 0.7754], ["O", 0.3454, 0.6187, 0.6134], ["O", 0.2677, 0.5499, 0.0448], ["O", 0.5515, 0.9044, 0.6582], ["O", 0.4479, 0.0629, 0.7461], ["O", 0.8165, 0.6403, 0.9877], ["O", 0.9206, 0.6878, 0.1404], ["O", 0.365, 0.2354, 0.7485], ["B", 0.047, 0.8639, 0.2807], ["B", 0.422, 0.7986, 0.4155], ["O", 0.7286, 0.0603, 0.7062], ["B", 0.2223, 0.8541, 0.3873], ["B", 0.6419, 0.2414, 0.9574], ["O", 0.1635, 0.8576, 0.2919], ["O", 0.5793, 0.2852, 0.2774], ["B", 0.4822, 0.1346, 0.9788], ["O", 0.2768, 0.7892, 0.7009], ["B", 0.9649, 0.8799, 0.729], ["O", 0.9834, 0.9091, 0.8332]]}, "structure_after_r2scan": {"lattice_angstrom": [[12.175, 0.18, 0.248], [0.18, 12.049, 0.072], [0.248, 0.072, 12.572]], "sites_fractional": [["B", 0.0908, 0.2924, 0.0289], ["B", 0.0983, 0.2965, 0.7471], ["O", 0.197, 0.4965, 0.2765], ["O", 0.6331, 0.4644, 0.3153], ["O", 0.8347, 0.8471, 0.1214], ["O", 0.6615, 0.5279, 0.9417], ["Mg", 0.216, 0.9161, 0.6193], ["B", 0.719, 0.5511, 0.7222], ["B", 0.7008, 0.4214, 0.9342], ["O", 0.3267, 0.577, 0.3845], ["O", 0.53, 0.598, 0.1263], ["B", 0.4436, 0.0168, 0.8448], ["O", 0.6447, 0.9438, 0.0937], ["Mg", 0.0278, 0.8247, 0.5057], ["O", 0.1608, 0.0296, 0.8581], ["O", 0.4608, 0.9183, 0.1659], ["B", 0.6056, 0.49, 0.4175], ["O", 0.0494, 0.8984, 0.6417], ["B", 0.556, 0.885, 0.1056], ["O", 0.5667, 0.7767, 0.065], ["O", 0.7587, 0.4544, 0.6683], ["O", 0.4502, 0.9047, 0.8389], ["O", 0.6163, 0.5818, 0.6969], ["B", 0.6247, 0.9252, 0.3917], ["O", 0.2429, 0.9307, 0.0721], ["O", 0.1948, 0.7421, 0.0687], ["O", 0.0056, 0.6709, 0.544], ["Mg", 0.7637, 0.9834, 0.1877], ["B", 0.2374, 0.3882, 0.2594], ["O", 0.157, 0.3168, 0.2275], ["O", 0.9865, 0.3022, 0.0684], ["Mg", 0.285, 0.4868, 0.5226], ["B", 0.5963, 0.2312, 0.561], ["O", 0.7805, 0.5994, 0.7962], ["O", 0.0155, 0.8373, 0.1827], ["B", 0.0902, 0.947, 0.881], ["Mg", 0.7306, 0.7971, 0.0199], ["B", 0.4892, 0.8476, 0.7511], ["B", 0.1717, 0.0904, 0.7606], ["Mg", 0.4223, 0.2222, 0.2287], ["O", 0.8119, 0.4329, 0.9023], ["O", 0.4736, 0.7067, 0.364], ["B", 0.5673, 0.6834, 0.6777], ["B", 0.534, 0.8364, 0.5573], ["O", 0.4341, 0.8394, 0.5028], ["B", 0.7663, 0.136, 0.7349], ["B", 0.3391, 0.4875, 0.9945], ["B", 0.2146, 0.3792, 0.8811], ["O", 0.5295, 0.8925, 0.337], ["B", 0.0645, 0.5845, 0.5307], ["O", 0.2884, 0.6584, 0.2144], ["Mg", 0.6499, 0.1478, 0.3315], ["O", 0.385, 0.7212, 0.0643], ["O", 0.4065, 0.0657, 0.9378], ["B", 0.2695, 0.5776, 0.2877], ["O", 0.1612, 0.2108, 0.0702], ["O", 0.872, 0.8555, 0.7128], ["O", 0.1271, 0.5013, 0.5169], ["O", 0.643, 0.3287, 0.9399], ["O", 0.7378, 0.8435, 0.8703], ["O", 0.7706, 0.1476, 0.2126], ["B", 0.4926, 0.9732, 0.2589], ["O", 0.1886, 0.8588, 0.4783], ["B", 0.7759, 0.2201, 0.1307], ["B", 0.927, 0.787, 0.143], ["Mg", 0.8668, 0.3662, 0.7655], ["B", 0.9015, 0.3761, 0.0951], ["B", 0.1936, 0.2207, 0.1799], ["O", 0.9794, 0.8604, 0.369], ["O", 0.6355, 0.3247, 0.6052], ["Mg", 0.6028, 0.0329, 0.6021], ["B", 0.4896, 0.6934, 0.0834], ["O", 0.1039, 0.8687, 0.9571], ["O", 0.5783, 0.1505, 0.9457], ["O", 0.7, 0.9801, 0.3361], ["O", 0.0169, 0.364, 0.7286], ["O", 0.125, 0.3545, 0.9429], ["O", 0.5633, 0.4056, 0.1495], ["B", 0.302, 0.6986, 0.6559], ["O", 0.1046, 0.1853, 0.7565], ["O", 0.8093, 0.219, 0.7722], ["O", 0.4265, 0.1861, 0.0745], ["Mg", 0.2882, 0.0831, 0.0633], ["B", 0.308, 0.3214, 0.7013], ["B", 0.8896, 0.5958, 0.0654], ["Mg", 0.3024, 0.8338, 0.1856], ["O", 0.9127, 0.4875, 0.0878], ["O", 0.8079, 0.3296, 0.1366], ["O", 0.3055, 0.4281, 0.9074], ["O", 0.7411, 0.1833, 0.0331], ["B", 0.2797, 0.6624, 0.0926], ["O", 0.4979, 0.0784, 0.2775], ["O", 0.5042, 0.1851, 0.614], ["B", 0.5882, 0.3833, 0.2541], ["O", 0.6208, 0.9057, 0.499], ["B", 0.8038, 0.8497, 0.7936], ["O", 0.5099, 0.7359, 0.7607], ["O", 0.4441, 0.4649, 0.0196], ["B", 0.1831, 0.8494, 0.0316], ["O", 0.3174, 0.3589, 0.606], ["O", 0.5005, 0.5283, 0.4439], ["O", 0.2638, 0.1426, 0.2118], ["O", 0.5803, 0.7286, 0.5802], ["B", 0.4364, 0.608, 0.395], ["O", 0.6451, 0.1631, 0.4899], ["B", 0.7731, 0.5598, 0.9051], ["O", 0.3428, 0.3604, 0.2657], ["B", 0.6892, 0.4197, 0.586], ["B", 0.512, 0.4906, 0.0989], ["O", 0.3373, 0.855, 0.3425], ["O", 0.6818, 0.4794, 0.4957], ["B", 0.4508, 0.1767, 0.7123], ["O", 0.2385, 0.0556, 0.6825], ["O", 0.2082, 0.3494, 0.7721], ["O", 0.327, 0.6074, 0.6137], ["O", 0.2677, 0.559, 0.0432], ["O", 0.5161, 0.9011, 0.6571], ["O", 0.4825, 0.0804, 0.7617], ["O", 0.8232, 0.6308, 0.9816], ["O", 0.9351, 0.6738, 0.1255], ["O", 0.3745, 0.2473, 0.7559], ["B", 0.0463, 0.8539, 0.2848], ["B", 0.4356, 0.8158, 0.3949], ["O", 0.7221, 0.053, 0.6974], ["B", 0.2271, 0.8604, 0.3783], ["B", 0.657, 0.2222, 0.9744], ["O", 0.1635, 0.862, 0.289], ["O", 0.568, 0.2815, 0.2912], ["B", 0.4748, 0.1423, 0.9892], ["O", 0.2764, 0.7904, 0.6981], ["B", 0.9802, 0.8996, 0.7248], ["O", 0.9947, 0.9368, 0.8242]]}, "run_times": ["r²SCAN and HSE06 on the channel's crystal in our DFT code (4 atoms): 11 s on 16 vCPUs (Intel Xeon).", "melt, quench and vibrations of the glass with PET-MAD, 6 runs (132 atoms): 3,527 to 3,620 s each on 4 vCPUs (AMD EPYC).", "r²SCAN relaxation of the glass in our DFT code, 6 runs (132 atoms): 134 to 739 s each on 16 vCPUs (AMD EPYC, Intel Xeon).", "levels of the glass in our DFT code, once with HSE06 and twice with dielectric-dependent PBE0, 6 runs (132 atoms): 233 to 580 s each on 16 vCPUs (AMD EPYC, Intel Xeon).", "melt and quench of the insulator on the channel with PET-MAD, 10 runs (321 atoms): 1,649 to 3,174 s each on 16 vCPUs (AMD EPYC, Intel Xeon).", "r²SCAN relaxation of the stack in our DFT code, 10 runs (411 atoms): 580 to 1,774 s each on 16 vCPUs (Intel Xeon)."]}